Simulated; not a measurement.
{"formula": "Tl2NpW3O12", "space_group": "R-3m", "property": "relaxed structure and formation energy", "method": {"name": "r²SCAN+U (U = 1 eV on Np and 3 eV on W)", "program": "dft", "known_error": "On 18 oxides and halides of Np and Pu in our tests, each left out of the fit of its elements' energies, it missed measured formation enthalpies by 0.04 eV per atom on average, but, partly against estimated enthalpies, it put some halides 0.05 to 0.27 too low."}, "notes": ["A learned potential took the relaxation's first steps, and DFT finished it. No distortion of lower symmetry was looked for, except any that an order of spins or orbitals brings, so the crystal may be unstable against one.", "The values with spin–orbit coupling rest on a further run, with no atom moved and the spins started along c. All the others leave it out.", "The hull is built from a list of measured and predicted phases of these elements, in the same method. Most of those were relaxed by a learned potential and then loosely by DFT, which in a few left the potential's cell as it was.", "The energies of the metals with a U, and of O₂, F₂ and Cl₂, each have a shift that is fitted to measured formation enthalpies.", "A label such as O1 counts that element's sites, in the structure's order.", "The formation energy is relative to hcp Tl, Np's fitted energy, W's fitted energy and O₂'s fitted energy.", "Our list of phases has no other structure of this formula, so none was compared.", "The moments on neptunium are the spins alone, without the orbital moment, which opposes the spin and is usually as large or larger. The real moments on neptunium, and their order, may be quite different, or they may vanish.", "Neptunium has no stable isotope, so this crystal is radioactive.", "Its gap is called direct or indirect in the zone of the magnetic cell, which is twice as large as the crystal's primitive cell and folds its bands.", "The formation energy isn't corrected for spin–orbit coupling.", "In our tests on NpO₂ and PuO₂, the gap in r²SCAN+U was 0.9 to 1.4 eV too narrow (against the measured gaps in McCleskey et al., J. Appl. Phys. 113, 013515, 2013).", "With spin–orbit coupling a gap in r²SCAN+U is usually too narrow, so it needn't be nearer the real one than the gap without.", "r²SCAN+U can choose the wrong magnetic order, or give one to a crystal that really has none."], "caution": "Some of these results are doubtful; see the notes after them.", "structure": {"cell": {"a": 7.368, "c": 18.936}, "sites": [["Tl", "6c", 0, 0, 0.3363], ["Np", "3a", 0, 0, 0], ["W", "9d", 0.5, 0, 0.5], ["O", "18h", 0.1202, 0.8798, 0.1785], ["O", "18h", 0.1435, 0.8565, 0.9322]], "relaxed_in": "r²SCAN+U (U = 1 eV on Np and 3 eV on W)", "before_relaxation": {"source": "a calculated one from the Alexandria database", "space_group": "R-3m", "cell": {"a": 7.46, "c": 18.998}, "sites": [["Tl", "6c", 0, 0, 0.339], ["Np", "3a", 0, 0, 0], ["W", "9d", 0.5, 0, 0.5], ["O", "18h", 0.1216, 0.8784, 0.1813], ["O", "18h", 0.1371, 0.8629, 0.9342]]}}, "values": {"formation_energy_eV_per_atom": -2.231, "energy_above_hull_meV_per_atom": 48, "band_gap_eV": 1.74, "gap_is_direct": false, "least_direct_gap_eV": 1.75, "density_g_per_cm3": 7.77, "volume_Å3_per_atom": 16.49, "magnetic_order": "antiferromagnetic", "kind_of_order_is_decided_in_this_method": true, "net_moment_μB_per_formula_unit": 0.0, "band_gap_with_spin_orbit_eV": 1.49, "dimensions_of_bonding": 3, "is_polar": false, "nearest_neighbours_Å": {"W–O": 1.9, "Np–O": 2.24, "Tl–O": 2.77}, "neighbours": {"Tl": "3 O at 2.77 Å [TlO₃ trigonal pyramid]", "Np": "6 O at 2.24 Å [NpO₆ octahedron]", "W": "6 O (2 at 1.90 and 4 at 1.91 Å) [WO₆ octahedron]", "O1": "2 W at 1.91 Å (148° apart)", "O2": "1 W at 1.90 Å, 1 Np at 2.24 Å and 1 Tl at 2.77 Å"}, "shortest_distances_of_other_pairs_Å": {"W–W": 3.68, "Np–W": 3.81, "Tl–W": 3.85}, "lowest_mixture_of_other_formulas": [{"formula": "Tl2W4O13", "space_group": "P1", "share_of_atoms": 0.528, "formation_energy_eV_per_atom": -2.048, "structure_is_by_analogy": true}, {"formula": "Tl2W2O7", "space_group": "P2_1/c", "share_of_atoms": 0.306, "formation_energy_eV_per_atom": -1.925, "structure_is_by_analogy": true}, {"formula": "NpO2", "space_group": "Fm-3m", "share_of_atoms": 0.167, "formation_energy_eV_per_atom": -3.662, "structure_is_from": "the Materials Project"}], "energy_above_that_mixture_meV_per_atom": 48}, "notes_on_the_results": {"notes": ["Through its 3 O, Tl shares corners with 3 Np and 3 W. Through its 6 O, Np shares corners with 6 Tl and 6 W. Through its 6 O, W shares corners with 2 Tl, 2 Np and 4 W (W–O–W 148°).", "The spins lie 7.4 Å or more apart and hardly couple, so they would be paramagnetic at all but the lowest temperatures.", "Occupations of the f and d shells' natural orbitals, out of 1 for each spin, with U = 1 eV on Np and 3 eV on W: Np, majority 0.99 × 2, 0.98, 0.13 × 2, 0.12, 0.00 and minority 0.10 × 2, 0.09, 0.03 × 3, 0.00; W, 0.40, 0.38, 0.34, 0.33, 0.32 in both spins. These 5f orbitals are found without spin–orbit coupling, which would mix them, so the real states are combinations of them.", "The electrons with a U may settle in several states, and this is the lowest that a search found in this cell.", "Its band edges weren't searched for again with spin–orbit coupling, so its gap with that may be too wide."]}, "run_times": {"relaxation_and_ground_state": ["The learned potential PET-OMat, first guess at the structure, which DFT may not use (18 atoms): 10 s on 4 vCPUs (Intel Xeon).", "r²SCAN+U single point, 12 runs: from 19 s (18 atoms, 3×3×3 k-mesh, light settings) to 1.9 min (18 atoms, 3×3×3 k-mesh, spin-polarised) on 4 vCPUs (Intel Xeon), summing to 13 min.", "r²SCAN+U single point, 2 runs (36 atoms, 16 k-points, spin-polarised, light settings): 32 to 44 s each on 16 vCPUs (Intel Xeon).", "r²SCAN+U search for the lowest filling of the orbitals, 2 runs (spin-polarised, light settings): 31 s (36 atoms, 4 k-points) and 9.1 min (18 atoms, 2×2×2 k-mesh) on 4 vCPUs (Intel Xeon).", "r²SCAN+U relaxation, 4 runs (spin-polarised): from 55 s (18 atoms, 128 k-points, 2 steps) to 1.7 min (36 atoms, 64 k-points, 2 steps) on 16 vCPUs (Intel Xeon), summing to 5.2 min.", "r²SCAN+U single point with band energies, 3 runs (36 atoms, spin-polarised): from 26 s (16 k-points, bands at 7 k-points) to 63 s (64 k-points, bands at 26 k-points) on 16 vCPUs (Intel Xeon), summing to 2.4 min.", "r²SCAN+U+SOC single point with band energies (36 atoms, 16 k-points, bands at 7 k-points): 8.4 min on 16 vCPUs (Intel Xeon).", "Together these used 6.1 vCPU-hours."]}}